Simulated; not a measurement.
{"formula": "Ag4TeSe5", "space_group": "I4/m", "property": "lattice thermal conductivity", "of": {"temperature_K": 600}, "method": {"name": "the phonons' Boltzmann equation with three-phonon, four-phonon and isotope scattering but none by electrons, and wave-like tunnelling between branches, on forces from r²SCAN", "program": "The DFT code, phono3py 4.13 and FourPhonon 1.3, with our own scripts for the force constants", "known_error": "In our tests near 300 K, some in PBEsol, crystals that were too anharmonic for this method or had imaginary modes came out at 0.3 to 4 times the measured value."}, "notes": ["The crystal is taken as perfectly ordered, and any mixing of its elements on one kind of site, as in a solid solution, would usually lower the conductivity, and greatly if their masses differ widely.", "In r²SCAN the crystal has no gap, or one of under 0.1 eV. Heat that electrons carry, which is most of a good metal's, is left out, and so is their scattering of phonons. In our test, InAs, InSb and black phosphorus, whose calculated gaps are under 0.1 eV, came within 13% of their measured conductivities. Cu, TiC and θ-TaN came within 15% of the lattice's part in published calculations that have that scattering, but W was 4 times as high. Al was about 2 to 3.5 times as high as published even without it. TiN, HfN, TaC and NbC, which were checked for their high values, were 4 to 9 times as high as published lattice parts.", "An element's sites are numbered in the order in which the structure lists them.", "The supercells' electrons are smeared by 0.2 eV, which weakens any anomaly that comes from the Fermi surface.", "Wavevectors q are in the reciprocal axes of the conventional cell.", "The values leave out spin–orbit coupling."], "caution": "Some of these results are doubtful; see the notes after them.", "structure": {"cell": {"a": 8.874, "c": 5.556}, "sites": [["Ag", "8h", 0.2031, 0.3951, 0], ["Te", "2a", 0, 0, 0], ["Se", "2b", 0, 0, 0.5], ["Se", "8h", 0.0896, 0.699, 0]], "relaxed_in": "r²SCAN", "starting_structure": "a calculated one from the Alexandria database"}, "values": {"conductivity_W_per_m_K": null}, "ground_state": {"method": "r²SCAN", "program": "dft", "energy_above_hull_meV_per_atom": 17, "magnetic_order": "none"}, "notes_on_the_results": {"notes": ["The conductivity isn't settled, since in displacements as large as thermal motion's at 600 K the cubic forces are 39.6% of the harmonic ones, and we trust force constants of the lattice at rest only up to 30%. The fitted force constants give no imaginary phonon.", "Its phonons' widths are on average 42.1% of their frequencies, counting none as over 100%, where we trust this perturbation theory only up to 8%. The solution itself came to 0.57 W/(m K), as a mean over directions. That and the figures below may be far off, and count as no values. In our tests, crystals that were too anharmonic mostly came out at 0.4 to 0.9 times their measured conductivities, but CuI at 4 times. The force constants were fitted to the forces in 128 randomly displaced supercells, without the long-range forces of Born charges, which need a gap.", "By direction, the solution came to 0.54 W/(m K) in the plane of a and b, and 0.63 along c.", "The heat capacity is 1.88 MJ/(m³ K). In displacements as large as classical thermal motion's, the cubic forces are 40% of the harmonic ones. The strongest bonds set that figure, which says little of a loosely held atom. Over all the modes, most of which carry little heat, the phonons' widths are on average 42.1% of their frequencies. Four-phonon collisions make 28% of the scattering of those that carry the heat.", "Half of the heat is carried by phonons below 34 cm⁻¹, and nine tenths below 123, in a spectrum that reaches 164. Half is carried by free paths of over 1.5 nm, in modes that hold 1.5% of the heat capacity. Half is carried by phonons that are faster than 1.5 km/s, and half by those that live longer than 0.92 ps. These medians follow whichever modes still carry the heat, so more scattering can raise them.", "By frequency, in steps of 20 cm⁻¹ from zero, the shares of the heat are 30, 26, 15, 11, 5, 3 and 6%, with 4% above 140. By branch, counted from the lowest at each wavevector, the first 6 carry 33, 14, 13, 4, 3 and 3%, and the other 24 together 30%.", "These are the 8 modes with the largest shares of the heat on this mesh of 882 wavevectors, each with its number of equivalent wavevectors, its frequency, speed and lifetime, and their joint share: branch 1 at q = (1/7, 0, 0), ×4, 8 cm⁻¹, 1.5 km/s, 53 ps, 7.7%; branch 1 at q = (1/7, 1/7, 0), ×4, 12 cm⁻¹, 1.5 km/s, 28 ps, 3.5%; branch 3 at q = (1/7, 0, 1/9), ×8, 31 cm⁻¹, 3.6 km/s, 1.7 ps, 2.9%; branch 3 at q = (1/7, 0, 0), ×4, 20 cm⁻¹, 3.5 km/s, 3.1 ps, 2.5%; branch 1 at q = (1/7, 0, 1/9), ×8, 13 cm⁻¹, 1.6 km/s, 7.3 ps, 2.4%; branch 3 at q = (1/7, 1/7, 1/9), ×8, 35 cm⁻¹, 3.4 km/s, 1.5 ps, 1.9%; branch 1 at q = (0, 0, 1/9), ×2, 10 cm⁻¹, 1.4 km/s, 18 ps, 1.7%; branch 2 at q = (0, 0, 1/9), ×2, 10 cm⁻¹, 1.4 km/s, 18 ps, 1.7%. The modes nearest Γ also stand for the longer waves that the mesh misses, so their shares, and those of the lowest frequencies, depend on the mesh. The four-phonon rates are sampled at random, so the lifetime and share of a mode that is scattered mostly that way can be far off.", "It would be 20% higher without four-phonon scattering, the same with one isotope of each element, and 1% lower by relaxation times, which treat every collision as resisting the flow. Tunnelling between modes gives 59% of it, or 0.34 W/(m K), which is left out of the shares of the heat above. Our own correction for the longest sound waves, which phono3py's mesh samples poorly, gives 5% of the conductivity. In grains of 100 nm, whose walls scatter every phonon, it is 0.55 W/(m K), or 96% as much. Of the heat in those grains, tunnelling aside, half is carried below 38 cm⁻¹ and nine tenths below 128, and the lowest three branches carry 56%. With the bulk crystal's tunnelling, the conductivity within such a grain is 0.51 W/(m K) along a, 0.51 along b and 0.61 along c. Tunnelling isn't calculated again for the mean values without four-phonon scattering, with one isotope of each element and in grains, but is held at 0.34 W/(m K).", "By the fitted force constants, the lowest optical mode at Γ is 55 cm⁻¹, moving the atoms mostly along c, with 72% of its kinetic energy on Ag and 28% on Se (28% on Se2); and the lowest mode of the waves that double the cell, at q = (1/2, 0, 1/2), is 31 cm⁻¹, with 99% of its kinetic energy on Se (83% on Se2 and 16% on Se1). Under 40 cm⁻¹ the fit can be off by tens of cm⁻¹, and can hide a weak instability.", "At 600 K its phonons are strongly damped. Heat then also shifts their frequencies, which is left out, and can change the value by a third or more.", "A separate calculation of its harmonic spectrum, by frozen waves, found no imaginary mode at its own wavevectors."]}, "run_times": {"this_property": ["Drawing of randomly displaced supercells: 1 s on 4 vCPUs (AMD EPYC).", "r²SCAN single point, 48 runs: from 38 s (30 atoms, 32 k-points) to 8.1 min (50 atoms, 20 k-points) on 4 vCPUs, summing to 86 min.", "r²SCAN single point, 70 runs: from 15 s (30 atoms, 3×3×3 k-mesh) to 3.2 min (50 atoms, 3×3×3 k-mesh) on 16 vCPUs, summing to 51 min.", "r²SCAN single point, 14 runs: from 3 s (50 atoms, 18 k-points) to 4 s (50 atoms, 30 k-points) on one H100 GPU, summing to 54 s.", "phono3py and FourPhonon, phonon Boltzmann transport with three-phonon scattering and randomly sampled four-phonon processes, after a fit of force constants to given forces (10 atoms, 882 three-phonon q-points): 3.4 min on 16 vCPUs (AMD EPYC).", "Together these used 20 vCPU-hours and 54 s of an H100."]}}